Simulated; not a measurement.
{"formula": "Y2InAl", "space_group": "Amm2", "property": "electric field gradients and quadrupole couplings", "method": {"name": "r²SCAN", "program": "dft", "known_error": "In our tests on 74 crystals, none a known magnet or with a U, 83 quadrupole couplings lay typically 10% from the measured ones, but small ones can be far off, and in four salts with nearly degenerate d orbitals Fe's Mössbauer splittings were mostly 1.6 to 3 times too large."}, "notes": ["The gradients are for atoms at rest. Vzz is the tensor's principal value of largest size. A coupling is the size of eQVzz/h, for the isotope's tabulated quadrupole moment Q (Stone, IAEA, INDC(NDS)-0833, 2021). A site's number counts its element's sites in the structure's order.", "Spin–orbit coupling is left out, which can move the gradients at and beside In. In our tests it moved some heavy elements' by next to nothing, and Bi's in Bi₂Se₃ by over half.", "The gradients are those of the magnetic state, whose order, uneven filling of the orbitals or slight distortion can give a site a gradient or an asymmetry that the structure's symmetry forbids. Where it makes a site's atoms differ, the largest is given. An NQR line leaves out the hyperfine field of that order, which would split it."], "caution": "Some of these results are doubtful; see the notes after them.", "values": {"sites": {"Y1": {"Vzz_1e21_V_per_m2": 1.8, "asymmetry": 0.35}, "Y2": {"Vzz_1e21_V_per_m2": 1.61, "asymmetry": 0.6}, "In": {"Vzz_1e21_V_per_m2": 4.11, "asymmetry": 0.9, "isotope": "115In", "quadrupole_coupling_size_MHz": 76.7, "highest_NQR_line_MHz": 11.9}, "Al": {"Vzz_1e21_V_per_m2": 0.92, "asymmetry": 0.45, "Vzz_axis": "along a", "isotope": "27Al", "quadrupole_coupling_size_MHz": 3.26, "highest_NQR_line_MHz": 0.944}}}, "structure": {"cell": {"a": 4.272, "b": 4.467, "c": 11.284}, "sites": [["Y", "2a", 0, 0, 0], ["Y", "2b", 0.5, 0, 0.279], ["In", "2a", 0, 0, 0.7154], ["Al", "2b", 0.5, 0, 0.5609]], "relaxed_in": "r²SCAN", "starting_structure": "a calculated one from the Alexandria database"}, "ground_state": {"method": "r²SCAN", "program": "dft", "energy_above_hull_meV_per_atom": 52, "magnetic_order": "ferromagnetic"}, "notes_on_the_results": {"notes": ["By Löwdin's projections, Al's p orbital along the axis of Vzz holds 0.73 electrons, and the two across it 0.91 each on average. These counts move charge from anions to cations, so they compare only between sites with like neighbours, and to about 0.03 electron. In our tests an imbalance of under 0.2 electron followed the gradient poorly.", "At Y1, Y2 and In, a coarser mesh of k-points may change the gradient by up to a quarter, or by 0.04 × 10²¹ V/m² where it is small.", "Where the asymmetry is near 1, Vzz's sign and axis say little.", "The remaining notes are on the crystal's structure and ground state.", "DFT often gives a metal weak moments that the real one lacks, so this one's may not be real."]}, "run_times": {"this_property": ["r²SCAN single point with electric field gradients, 2 runs (4 atoms, spin-polarised): 1.9 min (3,840 k-points) and 2.2 min (9,438 k-points) on 16 vCPUs (Intel Xeon).", "r²SCAN single point (4 atoms, 1,944 k-points, spin-polarised): 41 s on 16 vCPUs (Intel Xeon).", "Together these used 77 vCPU-minutes."]}}